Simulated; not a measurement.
{"formula": "BaCo2B2", "space_group": "I4/mmm", "property": "barrier to an atom's migration", "of": {"atom": "B", "mechanism": "interstitial", "path": "the easiest that leads in all three directions"}, "method": {"name": "r²SCAN in a supercell, on paths from nudged elastic bands in the learned potential PET-MAD", "program": "The DFT code, with UPET 0.3.1 and ASE 3.30 for the paths", "known_error": ""}, "notes": ["The barrier is the least energy, above the lowest form of one isolated interstitial, at which the hops that were found join into one network in three directions. The energy to make the interstitial, its binding to other defects, and zero-point motion are left out.", "The supercell has 45 atoms and repeats every 9.6 Å, with the crystal's lattice held. The interstitial is neutral, since the crystal is a metal.", "The potential's own figures and the hops' lengths come from structures that the learned potential PET-MAD relaxed and DFT didn't. The potential was trained on r²SCAN.", "The limiting hop is that of DFT's path, and needn't be the one that sets the potential's own barrier.", "Within one search, any second potential only recalculates the energies, with no atom moved, and its figures aren't given here.", "The search follows a limited number of forms and hops, and can miss a lower path.", "Fixed settings of the search for hops, unless a run says otherwise: BFGS relaxes the defect's forms to 0.015 eV/Å or for 150 steps, whichever comes first. Each hop is first relaxed halfway along, in up to 5 of the roomiest ways past the atoms in between. Only hops that may bear on a barrier, and a few more, get a band, by one of those ways. Another way gets one only if its middle lies below that band's top, so a lower way can be missed. A band starts with 5 to 9 images between its ends, and has springs of 1 eV/Å² and the improved tangent. FIRE moves it to 0.3 eV/Å or for 25 steps, and then, with its top image climbing and looser limits for the others, to 0.04 eV/Å or for 80 steps. A band that passes a resting place is split there. A top image that hasn't settled is then moved on its own, by BFGS. A hop is given up if its ends relax to other places, if over 0.12 eV/Å is left on its top image, or if an atom jumps over 2.2 Å between images. In a larger cell BFGS relaxes each form and saddle to 0.01 eV/Å or for 110 steps, with a saddle kept from moving along its unstable mode, or along its band if none is found. It counts as lost there if its fastest atom's distance to one of its 4 nearest neighbours changes by over 0.3 Å. Any band still running 120 minutes into the search is stopped, and so is any relaxation at 180 minutes.", "Fixed settings of the denser bands in PET-MAD: up to 12 hops that still have no saddle, and may decide the easiest path or the barrier that was asked for, get such bands from two starts, and keep the lower. Those have 7 to 35 images between their ends, whatever number the run has set, and springs of 5 eV/Å². FIRE moves them whole for up to 250 steps, and only then do their top images climb, by BFGS. They are given up 220 minutes into the search, and in this potential the search's other two limits on time are 180 minutes longer than usual.", "Fixed settings of DFT's correction of a hop: it takes up to 10 quasi-Newton steps, which start from the potential's force constants and move no atom over 0.2 Å. They end once the next is predicted to change the energy by under 0.02 eV, or 0.06 after the last that is allowed, and that change is added. A saddle whose first forces reach 0.15 eV/Å (rms) is also tested by a step off it, if any step is left.", "The remaining notes are on the crystal's structure and ground state.", "r²SCAN puts the magnetic metals Cr, Fe and Co too low in energy beside many of their compounds, so one that has been made can seem unstable, most of all where that element is among its competing phases."], "caution": "Some of these results are doubtful; see the notes after them.", "structure": {"cell": {"a": 3.624, "c": 11.366}, "sites": [["Ba", "2a", 0, 0, 0], ["Co", "4d", 0, 0.5, 0.25], ["B", "4e", 0, 0, 0.3138]], "relaxed_in": "r²SCAN", "starting_structure": "a calculated one from the Alexandria database"}, "values": {"barrier_in_all_three_directions_eV": 0.96, "hops_calculated_in_DFT": [{"between": "form B and form D", "atoms_move_by_Å": [1.22, 1.21], "saddle_above_the_lowest_form_eV": 0.59}, {"between": "form B and form D", "length_Å": 2.03, "saddle_above_the_lowest_form_eV": 0.81}, {"between": "form A and form D", "length_Å": 1.51, "saddle_above_the_lowest_form_eV": 0.96}], "energy_above_the_lowest_form_eV": {"form B": 0.0, "form A": 0.03, "form D": 0.46}, "neighbours_of_the_moving_atom": {"at_the_limiting_saddle": "1 B at 1.59 Å", "nearest_other_atom_there": "B at 2.37 Å", "nearest_B_there_had_they_not_moved": "1.58 Å"}, "by_the_learned_potential_alone": {"barrier_in_all_three_directions_without_size_correction_eV": 1.1, "energies_along_the_limiting_hop_without_size_correction_eV": [0.0, 0.06, 0.41, 0.88, 1.04, 0.85, 0.73], "limiting_hop_bows_by_Å": 0.0}}, "ground_state": {"method": "r²SCAN", "program": "dft", "energy_above_hull_meV_per_atom": 12, "magnetic_order": "none"}, "notes_on_the_results": {"notes": ["As the potential relaxes it in this supercell, without DFT, the interstitial can rest in several forms. Form A is at (0.50, 0.50, 0.00), with 2 B at 1.66 Å. Form B, which is 0.37 eV higher, is at (0.00, 0.00, 0.21), with 1 B at 1.65 Å and 4 Co at 1.89 Å. Form C, which is 0.60 eV higher, is at (0.08, 0.18, 0.26), with 2 B at 1.62 to 1.77 Å and 3 Co at 1.77 to 2.07 Å. Form D, which is 0.73 eV higher, is at (0.17, 0.17, 0.39), with 1 B at 1.56 Å and 2 Co at 2.00 Å.", "The potential's figures are counted from its own lowest form, which it puts 0.37 eV below the one that is lowest in r²SCAN.", "For 1 of the other forms, DFT's energy is that of a structure which the potential relaxed and DFT didn't, since DFT's forces on it were already small.", "The barrier isn't corrected for the strain between the defect and its periodic copies, which is often worth 0.1 eV. The potential's correction, from a cell of 270 atoms (15.7 Å), wasn't applied, since the potential misses r²SCAN's energy for a form or saddle here by over 0.2 eV. With the larger cell's energies, the potential's own barrier would go from 1.10 to 1.03 eV. No elastic band was run there, and its forms and saddles were only relaxed again, so one of them may have turned into another.", "On the potential's interstitial and saddle, r²SCAN found forces of 0.14 eV/Å (rms). Relaxing them in r²SCAN moved atoms by up to 0.19 Å. That took 1 step for the interstitial and 1 step for the saddle.", "Of 23 candidate hops, the potential has a finished band for 19. The search dropped 3 of the 23 beforehand, for lying over about 5 eV halfway or for sliding to another resting place. With no correction for the cell's size, it has the limiting hop's top at 1.04 eV. The lowest hops that this calculation left to the potential are one from form D to form D, in which 2 atoms move together, by 1.21 and 1.21 Å, with its top at 1.05 eV; one from form D to form D, of 2.70 Å along ⟨210⟩, at 1.10 eV. Those with no finished band include one from form C to form C, in which 2 atoms move, by 2.06 and 0.98 Å, whose roughly relaxed middle lies at 0.54 eV (though its saddle is probably over 0.60).", "The easiest path, which crosses the crystal in the ab plane, takes 0.82 eV, by a calculation that rests partly on structures which only the potential PET-OMat relaxed."]}, "run_times": {"this_property": ["The learned potential PET-MAD, relaxations and nudged elastic bands for an interstitial's hops, then single points of the smaller cell in PET-OMat (46 atoms, at least 19 paths, minima and saddles relaxed again with 271 atoms): 1.9 h on 16 vCPUs (AMD EPYC).", "The learned potential PET-MAD, finite-difference Hessian to precondition DFT's steps, 6 runs (46 atoms): 34 to 44 s each on 4 vCPUs (AMD EPYC), summing to 4.0 min.", "r²SCAN single point, 12 runs (46 atoms, 96 k-points): 15 s to 2.1 min each on 16 vCPUs, summing to 14 min.", "Together these used 35 vCPU-hours."]}}